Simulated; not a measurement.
{"formula": "NiRuPt2", "space_group": "Pmmm", "property": "magnetic ground state among collinear orders", "method": {"name": "r²SCAN", "program": "dft", "known_error": "On metals of V to Ni other than oxides and halides in our tests, it told rightly whether a magnet has a net moment or is an antiferromagnet in 82 of 96, made strong magnets' net moments 14% too large on average, and gave moments to 13 of 22 that have no magnetic order. Its competing phases and elements may have used any of our builds. Put on one zero, their energies agreed within 0.13 meV per atom in nine of ten, but about one magnetic run in fifty ended in another state."}, "notes": ["The moments are spins alone, and a site's is that within a sphere whose radius is about 0.4 of its atom's shortest bond.", "The values with spin–orbit coupling rest on a further run, with no atom moved and the spins started along c. All the others leave it out.", "Plain r²SCAN's moments in the antiferromagnetic metals that we tested were about right where the measured ones are large, but 1 to 2 μB too high where those are about 2 μB or less. Plain r²SCAN also gives moments, small or large, to many metals that have no magnetic order.", "The magnetic orders were compared without spin–orbit coupling, which is strong on Ru, and can change which is lowest."], "caution": "Some of these results are doubtful; see the notes after them.", "values": {"magnetic_order": "antiferromagnetic", "kind_of_order_is_decided_in_this_method": true, "net_moment_μB_per_formula_unit": 0.0, "site_moments_μB": {"Ni": [0.85, -0.85], "Ru": [1.04, -1.04], "Pt": [0.26, -0.26, 0.0]}, "with_spin_orbit": {"sizes_of_spin_moments_μB": {"Ni": 0.8, "Ru": 0.92, "Pt": {"from": 0.0, "to": 0.22}}}, "without_it_on_the_same_k_points": {"sizes_of_spin_moments_μB": {"Ni": 0.84, "Ru": 1.03, "Pt": {"from": 0.0, "to": 0.25}}}, "list_of_orders": [{"order": "the ground state's order (spins opposed in half of the Ni–Ni pairs at 2.70 Å, none at 3.83 Å and none at 5.35 Å)", "energy_meV_per_magnetic_atom": -7.4}, {"order": "spins opposed in all of the Ni–Ni pairs at 2.70 Å, none at 3.83 Å and none at 5.35 Å", "energy_meV_per_magnetic_atom": -5.3}, {"order": "parallel spins", "energy_meV_per_magnetic_atom": 0}, {"order": "spins opposed in none of the Ni–Ni pairs at 2.70 Å, all at 3.83 Å and none at 5.35 Å (0.7 μB on Ru)", "energy_meV_per_magnetic_atom": 4.6}]}, "structure": {"cell": {"a": 2.71, "b": 3.818, "c": 5.357}, "sites": [["Ni", "1a", 0, 0, 0], ["Ru", "1c", 0, 0, 0.5], ["Pt", "2t", 0.5, 0.5, 0.2476]], "relaxed_in": "r²SCAN", "starting_structure": "a calculated one from the Alexandria database"}, "ground_state": {"method": "r²SCAN", "program": "dft", "energy_above_hull_meV_per_atom": 83}, "notes_on_the_results": {"notes": ["By their coarse meshes of k-points, the list's energies can be several meV off.", "Spins are parallel out to 2.68 Å, and opposed in half of the Ni–Ni pairs at 2.71 Å and in half of the Ru–Ru pairs at 2.71 Å. The spins form (100) layers 2.7 Å apart, two up and two down.", "This is the lowest state found from 14 collinear starts. The list's distances and energies, per Ni or Ru atom, are from rougher runs with fewer k-points, on the structure relaxed from parallel spins. With the two compared states relaxed and with the full k-points, this state lies 8.7 meV per Ni or Ru atom below parallel spins. The list leaves out further states, from +5.3 up."]}}